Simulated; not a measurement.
{"series": "Responses to fields and strains: Hf0.5Zr0.5O2 with 2 X on cation sites, 1 Ge on cation sites and 1 anion vacancy, in a cell of 32 formula units, stress-free", "what_changes": "the element X", "about": "These values are gathered from the members' own records, and the series may have further members that aren't given here. A pair of members is compared in the methods that have both. The methods disagree on it if two put it in opposite orders, each by more than any stated margin, and it's otherwise too close to tell if one is within that margin. Signs are counted likewise. A percentage is null where the mean size is within the margin. Agreement between methods doesn't show that they're right.", "quantities": [{"quantity": "the polar phase's mean static permittivity", "methods_and_checks": ["DFT, for one domain at 0 K, from structures that the learned potential PET-MAD proposed. Each functional has its own relaxations. Against measurements, the static permittivity of stress-free cells in r²SCAN+rVV10 had errors of −31 to +145% (8 values) in HfO2 and its alloys and −11 to +27% (6 values) in ZrO2 and its alloys."], "members": [{"member": "Al", "note": "In HSE06 the polar cell lies 25% of the way from the pure phase to the tetragonal phase, so its piezoelectric constants can be far from an undistorted one's.", "r²SCAN+rVV10": 27.2, "r²SCAN": 27.7, "PBEsol": 28.2, "LDA": 26.3, "HSE06": 26.8}, {"member": "Y", "r²SCAN+rVV10": 24.0, "r²SCAN": 24.5, "PBEsol": 25.8, "LDA": 24.5, "HSE06": 23.6}, {"member": "La", "r²SCAN+rVV10": 24.0, "r²SCAN": 24.9, "PBEsol": 25.5, "LDA": 24.2, "HSE06": 24.1}, {"member": "Gd", "r²SCAN+rVV10": 24.6, "r²SCAN": 25.1, "PBEsol": 26.2, "LDA": 25.1, "HSE06": 24.1}], "agreement": {"margin": 0.3, "all methods": {"on_each_member's_sign": {"agree": 4, "disagree": 0}, "on_each_pair's_order": {"agree": 4, "disagree": 0, "too_close_to_tell": 2}}, "r²SCAN against r²SCAN+rVV10": {"on_each_member's_sign": {"agree": 4, "disagree": 0}, "on_each_pair's_order": {"agree": 4, "disagree": 0, "too_close_to_tell": 2}, "mean_difference": 0.6, "mean_absolute_difference_as_percent_of_the_mean_size": 2.4, "mean_absolute_difference_in_changes_between_members_as_percent_of_their_mean_size": 11.8}, "PBEsol against r²SCAN+rVV10": {"on_each_member's_sign": {"agree": 4, "disagree": 0}, "on_each_pair's_order": {"agree": 5, "disagree": 0, "too_close_to_tell": 1}, "mean_difference": 1.47, "mean_absolute_difference_as_percent_of_the_mean_size": 5.9, "mean_absolute_difference_in_changes_between_members_as_percent_of_their_mean_size": 24.5}, "LDA against r²SCAN+rVV10": {"on_each_member's_sign": {"agree": 4, "disagree": 0}, "on_each_pair's_order": {"agree": 5, "disagree": 0, "too_close_to_tell": 1}, "mean_difference": 0.075, "mean_absolute_difference_as_percent_of_the_mean_size": 2.1, "mean_absolute_difference_in_changes_between_members_as_percent_of_their_mean_size": 44.1}, "HSE06 against r²SCAN+rVV10": {"on_each_member's_sign": {"agree": 4, "disagree": 0}, "on_each_pair's_order": {"agree": 4, "disagree": 0, "too_close_to_tell": 2}, "mean_difference": -0.3, "mean_absolute_difference_as_percent_of_the_mean_size": 1.4, "mean_absolute_difference_in_changes_between_members_as_percent_of_their_mean_size": 17.6}}}, {"quantity": "the polar phase's e33, in C/m²", "methods_and_checks": ["DFT, for one domain at 0 K, from structures that the learned potential PET-MAD proposed. Each functional has its own relaxations. Signs are for an axis along the polarisation, as counted from the fluorite structure. This quantity wasn't checked against measurements in HfO2 or ZrO2."], "members": [{"member": "Al", "note": "In HSE06 the polar cell lies 25% of the way from the pure phase to the tetragonal phase, so its piezoelectric constants can be far from an undistorted one's.", "r²SCAN+rVV10": -1.67, "r²SCAN": -1.5, "PBEsol": -1.49, "LDA": -1.34, "HSE06": -1.52}, {"member": "Y", "r²SCAN+rVV10": -1.18, "r²SCAN": -0.91, "PBEsol": -1.25, "LDA": -1.32, "HSE06": -0.81}, {"member": "La", "r²SCAN+rVV10": -1.24, "r²SCAN": -1.13, "PBEsol": -1.16, "LDA": -1.33, "HSE06": -1.13}, {"member": "Gd", "r²SCAN+rVV10": -1.15, "r²SCAN": -0.9, "PBEsol": -1.19, "LDA": -1.38, "HSE06": -0.8}], "agreement": {"margin": 0.015, "all methods": {"on_each_member's_sign": {"agree": 4, "disagree": 0}, "on_each_pair's_order": {"agree": 1, "disagree": 4, "too_close_to_tell": 1}}, "r²SCAN against r²SCAN+rVV10": {"on_each_member's_sign": {"agree": 4, "disagree": 0}, "on_each_pair's_order": {"agree": 5, "disagree": 0, "too_close_to_tell": 1}, "mean_difference": 0.2, "mean_absolute_difference_as_percent_of_the_mean_size": 15.3, "mean_absolute_difference_in_changes_between_members_as_percent_of_their_mean_size": 34.6}, "PBEsol against r²SCAN+rVV10": {"on_each_member's_sign": {"agree": 4, "disagree": 0}, "on_each_pair's_order": {"agree": 4, "disagree": 2}, "mean_difference": 0.0375, "mean_absolute_difference_as_percent_of_the_mean_size": 7.1, "mean_absolute_difference_in_changes_between_members_as_percent_of_their_mean_size": 53.7}, "LDA against r²SCAN+rVV10": {"on_each_member's_sign": {"agree": 4, "disagree": 0}, "on_each_pair's_order": {"agree": 1, "disagree": 3, "too_close_to_tell": 2}, "mean_difference": -0.0325, "mean_absolute_difference_as_percent_of_the_mean_size": 15.1, "mean_absolute_difference_in_changes_between_members_as_percent_of_their_mean_size": 106.8}, "HSE06 against r²SCAN+rVV10": {"on_each_member's_sign": {"agree": 4, "disagree": 0}, "on_each_pair's_order": {"agree": 5, "disagree": 0, "too_close_to_tell": 1}, "mean_difference": 0.245, "mean_absolute_difference_as_percent_of_the_mean_size": 18.7, "mean_absolute_difference_in_changes_between_members_as_percent_of_their_mean_size": 60.5}}}, {"quantity": "the polar phase's d33 with its plane clamped, in pm/V", "methods_and_checks": ["DFT, for one domain at 0 K, from structures that the learned potential PET-MAD proposed. Each functional has its own relaxations. Signs are for an axis along the polarisation, as counted from the fluorite structure. This quantity wasn't checked against measurements in HfO2 or ZrO2."], "members": [{"member": "Al", "note": "In HSE06 the polar cell lies 25% of the way from the pure phase to the tetragonal phase, so its piezoelectric constants can be far from an undistorted one's. The polar phase's softest strain has a modulus of 40 GPa in r²SCAN+rVV10, 40 GPa in r²SCAN, 40 GPa in PBEsol, 59 GPa in LDA and 35 GPa in HSE06, so the constants d that involve it are uncertain.", "r²SCAN+rVV10": -4.8, "r²SCAN": -3.88, "PBEsol": -4.45, "LDA": -3.44, "HSE06": -3.86}, {"member": "Y", "r²SCAN+rVV10": -3.06, "r²SCAN": -2.3, "PBEsol": -3.59, "LDA": -3.42, "HSE06": -2.0}, {"member": "La", "r²SCAN+rVV10": -3.45, "r²SCAN": -3.14, "PBEsol": -3.32, "LDA": -3.65, "HSE06": -3.05}, {"member": "Gd", "r²SCAN+rVV10": -2.96, "r²SCAN": -2.28, "PBEsol": -3.31, "LDA": -3.61, "HSE06": -1.96}], "agreement": {"margin": 0.05, "all methods": {"on_each_member's_sign": {"agree": 4, "disagree": 0}, "on_each_pair's_order": {"agree": 0, "disagree": 4, "too_close_to_tell": 2}}, "r²SCAN against r²SCAN+rVV10": {"on_each_member's_sign": {"agree": 4, "disagree": 0}, "on_each_pair's_order": {"agree": 5, "disagree": 0, "too_close_to_tell": 1}, "mean_difference": 0.668, "mean_absolute_difference_as_percent_of_the_mean_size": 18.7, "mean_absolute_difference_in_changes_between_members_as_percent_of_their_mean_size": 32.3}, "PBEsol against r²SCAN+rVV10": {"on_each_member's_sign": {"agree": 4, "disagree": 0}, "on_each_pair's_order": {"agree": 4, "disagree": 1, "too_close_to_tell": 1}, "mean_difference": -0.1, "mean_absolute_difference_as_percent_of_the_mean_size": 9.5, "mean_absolute_difference_in_changes_between_members_as_percent_of_their_mean_size": 52.8}, "LDA against r²SCAN+rVV10": {"on_each_member's_sign": {"agree": 4, "disagree": 0}, "on_each_pair's_order": {"agree": 1, "disagree": 3, "too_close_to_tell": 2}, "mean_difference": 0.0375, "mean_absolute_difference_as_percent_of_the_mean_size": 18.0, "mean_absolute_difference_in_changes_between_members_as_percent_of_their_mean_size": 104.7}, "HSE06 against r²SCAN+rVV10": {"on_each_member's_sign": {"agree": 4, "disagree": 0}, "on_each_pair's_order": {"agree": 5, "disagree": 0, "too_close_to_tell": 1}, "mean_difference": 0.85, "mean_absolute_difference_as_percent_of_the_mean_size": 23.8, "mean_absolute_difference_in_changes_between_members_as_percent_of_their_mean_size": 34.5}}}, {"quantity": "the tetragonal phase's mean static permittivity", "methods_and_checks": ["DFT, for one domain at 0 K, from structures that the learned potential PET-MAD proposed. Each functional has its own relaxations. Against measurements, the static permittivity of stress-free cells in r²SCAN+rVV10 had errors of −31 to +145% (8 values) in HfO2 and its alloys and −11 to +27% (6 values) in ZrO2 and its alloys."], "members": [{"member": "Al", "note": "In every method the tetragonal cell has distorted with the cell's own period, and only 47% of the Hf and Zr that could have eight bonds keep them. That can halve its permittivity.", "r²SCAN+rVV10": 28.2, "r²SCAN": 29.4, "PBEsol": 29.7, "LDA": 27.7, "HSE06": 28.2}, {"member": "Y", "r²SCAN+rVV10": 34.7, "r²SCAN": 39.0, "PBEsol": 37.3, "LDA": 33.3, "HSE06": 35.7}, {"member": "La", "r²SCAN+rVV10": 39.8, "r²SCAN": 46.0, "PBEsol": 40.7, "LDA": 35.1, "HSE06": 41.5}, {"member": "Gd", "r²SCAN+rVV10": 35.2, "r²SCAN": 40.1, "PBEsol": 37.6, "LDA": 33.5, "HSE06": 36.5}], "agreement": {"margin": 0.4, "all methods": {"on_each_member's_sign": {"agree": 4, "disagree": 0}, "on_each_pair's_order": {"agree": 5, "disagree": 0, "too_close_to_tell": 1}}, "r²SCAN against r²SCAN+rVV10": {"on_each_member's_sign": {"agree": 4, "disagree": 0}, "on_each_pair's_order": {"agree": 6, "disagree": 0}, "mean_difference": 4.15, "mean_absolute_difference_as_percent_of_the_mean_size": 12.0, "mean_absolute_difference_in_changes_between_members_as_percent_of_their_mean_size": 44.2}, "PBEsol against r²SCAN+rVV10": {"on_each_member's_sign": {"agree": 4, "disagree": 0}, "on_each_pair's_order": {"agree": 5, "disagree": 0, "too_close_to_tell": 1}, "mean_difference": 1.85, "mean_absolute_difference_as_percent_of_the_mean_size": 5.4, "mean_absolute_difference_in_changes_between_members_as_percent_of_their_mean_size": 17.0}, "LDA against r²SCAN+rVV10": {"on_each_member's_sign": {"agree": 4, "disagree": 0}, "on_each_pair's_order": {"agree": 5, "disagree": 0, "too_close_to_tell": 1}, "mean_difference": -2.08, "mean_absolute_difference_as_percent_of_the_mean_size": 6.0, "mean_absolute_difference_in_changes_between_members_as_percent_of_their_mean_size": 36.5}, "HSE06 against r²SCAN+rVV10": {"on_each_member's_sign": {"agree": 4, "disagree": 0}, "on_each_pair's_order": {"agree": 6, "disagree": 0}, "mean_difference": 1.0, "mean_absolute_difference_as_percent_of_the_mean_size": 2.9, "mean_absolute_difference_in_changes_between_members_as_percent_of_their_mean_size": 15.3}}}, {"quantity": "the monoclinic phase's mean static permittivity", "methods_and_checks": ["DFT, for one domain at 0 K, from structures that the learned potential PET-MAD proposed. Each functional has its own relaxations. Against measurements, the static permittivity of stress-free cells in r²SCAN+rVV10 had errors of −31 to +145% (8 values) in HfO2 and its alloys and −11 to +27% (6 values) in ZrO2 and its alloys."], "members": [{"member": "Al", "r²SCAN+rVV10": 18.4, "r²SCAN": 18.8, "PBEsol": 19.2, "LDA": 18.2, "HSE06": 18.3}, {"member": "Y", "r²SCAN+rVV10": 18.2, "r²SCAN": 18.6, "PBEsol": 19.1, "LDA": 18.1, "HSE06": 18.0}, {"member": "La", "r²SCAN+rVV10": 19.7, "r²SCAN": 20.3, "PBEsol": 20.5, "LDA": 19.3, "HSE06": 19.5}, {"member": "Gd", "r²SCAN+rVV10": 18.4, "r²SCAN": 18.9, "PBEsol": 19.3, "LDA": 18.3, "HSE06": 18.3}], "agreement": {"margin": 0.2, "all methods": {"on_each_member's_sign": {"agree": 4, "disagree": 0}, "on_each_pair's_order": {"agree": 3, "disagree": 0, "too_close_to_tell": 3}}, "r²SCAN against r²SCAN+rVV10": {"on_each_member's_sign": {"agree": 4, "disagree": 0}, "on_each_pair's_order": {"agree": 3, "disagree": 0, "too_close_to_tell": 3}, "mean_difference": 0.475, "mean_absolute_difference_as_percent_of_the_mean_size": 2.5, "mean_absolute_difference_in_changes_between_members_as_percent_of_their_mean_size": 15.6}, "PBEsol against r²SCAN+rVV10": {"on_each_member's_sign": {"agree": 4, "disagree": 0}, "on_each_pair's_order": {"agree": 3, "disagree": 0, "too_close_to_tell": 3}, "mean_difference": 0.85, "mean_absolute_difference_as_percent_of_the_mean_size": 4.6, "mean_absolute_difference_in_changes_between_members_as_percent_of_their_mean_size": 8.9}, "LDA against r²SCAN+rVV10": {"on_each_member's_sign": {"agree": 4, "disagree": 0}, "on_each_pair's_order": {"agree": 3, "disagree": 0, "too_close_to_tell": 3}, "mean_difference": -0.2, "mean_absolute_difference_as_percent_of_the_mean_size": 1.1, "mean_absolute_difference_in_changes_between_members_as_percent_of_their_mean_size": 22.2}, "HSE06 against r²SCAN+rVV10": {"on_each_member's_sign": {"agree": 4, "disagree": 0}, "on_each_pair's_order": {"agree": 3, "disagree": 0, "too_close_to_tell": 3}, "mean_difference": -0.15, "mean_absolute_difference_as_percent_of_the_mean_size": 0.8, "mean_absolute_difference_in_changes_between_members_as_percent_of_their_mean_size": 8.9}}}]}